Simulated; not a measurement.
{"what": "Modifying a surface, as before an etch: O replaced by 2 F, on bare anatase TiO₂(101)", "coverage": "9 exchanges in the cell, which is 7.8 per nm², or 3/2 for each (1×1) cell of the unreconstructed face", "series": "The coverage changes, through 1, 2, 3, 4, 6 and 9 in the cell.", "method": "Plane-wave PAW DFT in our DFT code, with a smooth cutoff centred on 570 eV, a Γ-centred 2×2 mesh, a dipole correction, and Gaussian smearing of 0.02 eV, extrapolated to zero. Slabs and gases were relaxed in r²SCAN+rVV10. RPBE, rev-vdW-DF2 and HSE06 are single points on the r²SCAN+rVV10 structures and lattice, and of those only rev-vdW-DF2 has dispersion. The cell keeps the untreated lattice, so a modified layer can be strained. Energies have no zero-point, thermal or spin–orbit terms, and none is a barrier. Each slab's energy had a search for lower electronic states, spin-polarised ones included (a lighter one in HSE06). Each gas is the lowest of a few shapes, in each functional's own lowest spin, which needn't be the measured ground state.", "starting_surface": "Ti₄₈O₉₆, over 116.0 Å². The slab was cut from the bulk crystal, with 4 corrugated layers, of which the lowest is held. Its back is bare and relaxed.", "search": "Basin hopping with short anneals, on the learned potentials PET-MAD-XS and PET-MAD-S (1.6), which have no spin, tried 26,643 structures, with the added atoms on the surface, in its bonds and beneath it. From the lowest, 200 more were tried on another learned potential. The lowest structures from other starting surfaces and with other added elements were also tried here, first on a learned potential. The surface's own atoms could move, but none was added or lost beyond the exchange, which fixes only the net composition. A structure didn't count if a molecule had come off, if two like added atoms had bonded, if one lay among the held atoms, or if it stood over 6 Å above the starting top. DFT calculated 20 of them and relaxed 18, with PET-MAD-S choosing the optimiser's steps. The lowest in this cell needn't be the real surface's form, nor one that it can reach.", "known_errors": "This surface's values haven't been checked against measurements. On elemental metals, r²SCAN+rVV10 overbound 14 measured adatoms by a mean 12% of their bonds (0.41 eV), and RPBE erred by 5%. Against nine measured enthalpies of reactions among main-group gases, the bare electronic energies were off by a mean 2% (0.16 eV) in r²SCAN+rVV10, 8% in RPBE, 5% in rev-vdW-DF2 and 2% in HSE06. Against four of tungsten's fluorides, which also lack spin–orbit coupling, r²SCAN+rVV10 overbound by a mean 7% (0.9 eV). Removal energies haven't been checked against measurements, and aren't etch rates. They can jump by several eV between coverages, with how well the hole heals. Of about 1,600 whose remaining atoms another calculation also reached, a fifth were over 10% lower with the rest in its lowest known form. RPBE's removal energies can be far below the others'. In one test each on Si, TiN and HfO₂, relaxing the slabs in RPBE at its own volume raised them by 1, 5 and 19% (up to 0.65 eV), which closed under a fifth of that difference. A second search, twice as hard and from another seed, ended over 0.05 eV a cell above or below the first in 3 of 78 plain overlayers, and in 33 of 76 rebuilt layers. Those 33 differed by a median 3% of the mean reaction energy (0.04 eV), and four by over 10%. On the same structures and one k-point, VASP differed from our DFT code by a mean 0.7% in both 173 reaction energies (0.01 eV) and 100 removal energies (0.03 eV). Lower structures can still have been missed. A rebuilt layer's shift of levels depends on the structure that its search ended in, which all the methods share. In 76 such layers a second search moved it by a mean 22% (0.24 eV) in r²SCAN+rVV10, and by up to 2 eV, with a change of sign. It moved 78 plain overlayers' shifts by a mean 4%, and seven of those by 0.05 to 0.5 eV.", "lowest_structure_in_r²SCAN+rVV10": "Back bonds broken in the cell, besides those of the atoms that were exchanged: 1. Added atoms that lie beneath a neighbour: 6. Atoms other than H, N, O, S and halogens that lie over 1.2 Å from the starting places that they best match: 1 Ti (up to 3.2 Å; 1 lifted by over 1.5 Å, and at most 3.2).", "reaction_energies_eV (negative is downhill)": [{"reaction": "O(surface) + 2 HF(g) → 2 F(surface) + H₂O(g)", "mean_from_the_starting_surface": {"r²SCAN+rVV10": -1.3, "RPBE": -0.95, "rev-vdW-DF2": -1.11, "HSE06": -1.09}, "methods_on_its_sign": "they agree", "mean_from_6_to_9_in_the_cell": {"r²SCAN+rVV10": -0.84, "RPBE": -0.75, "rev-vdW-DF2": -0.72, "HSE06": -0.68}}, {"reaction": "O(surface) + F₂(g) → 2 F(surface) + 1/2 O₂(g)", "mean_from_the_starting_surface": {"r²SCAN+rVV10": -4.44, "RPBE": -3.99, "rev-vdW-DF2": -4.11, "HSE06": -4.29}, "methods_on_its_sign": "they agree"}], "taking_off_an_atom": {"about": "The energy to take one atom of the surface into the gas, alone or with ligands from within 5 Å. PET-MAD-S ranked up to 12 unlike atoms that have enough within that reach, mostly with only their own and the nearest others, and DFT relaxed what the easiest of those left behind. That had no further search, so each value is an upper bound on its reaction's energy in this cell. A lone atom was taken from a modified site. Bonds and moves are net changes, since a like atom can drop into the hole. Only these products were tried.", "from_this_surface": [{"leaves_as": "TiF₄(g)", "its_unpaired_electrons_in_r²SCAN+rVV10": 0, "energy_eV": {"r²SCAN+rVV10": 1.57, "RPBE": 0.0, "rev-vdW-DF2": 1.06, "HSE06": 0.78}, "methods_on_the_sign": "too near zero to tell", "bonds_cut": {"Ti–F": 3}, "its_ligands": "It had 4 of its 4 ligands already.", "atoms_tried": 12, "largest_move_of_the_rest_Å": 0.65}]}, "the_modified_layer": {"about": "All in r²SCAN+rVV10, as means over each group. For the surface's own atoms, two numbers are the values before and after the modification. Bonds are judged by distance. A back bond joins two of the starting surface's atoms, other than H and terminal groups, and counts as broken once it's 25% longer or another atom has gone into it. ICOHP (more negative for a stronger covalent bond, and not a bond energy) and the bond order ICOBI come from our DFT code's own, still provisional projection, and compare only between bonds of the same elements. Bader's charges are left out where their basins are in doubt. Löwdin's depend on the projection, and show only trends.", "added_atoms": [{"atoms": "7 F, bonded to 1 Ti", "height_over_those_Å": 1.27, "Bader_charge_e": -0.57, "Löwdin_charge_e": -0.35, "F–Ti": {"length_Å": 1.744, "ICOHP_eV": -6.5, "ICOBI": 0.99}}, {"atoms": "6 F, bonded to 2 Ti, with at least one of those over 0.6 Å above it", "height_over_those_Å": -0.16, "Bader_charge_e": -0.71, "Löwdin_charge_e": -0.47, "F–Ti": {"length_Å": 1.998, "range_Å": [1.88, 2.18], "ICOHP_eV": -3.23, "ICOBI": 0.39}}, {"atoms": "5 F, bonded to 2 Ti", "height_over_those_Å": 0.84, "Bader_charge_e": -0.7, "Löwdin_charge_e": -0.46, "F–Ti": {"length_Å": 1.982, "range_Å": [1.91, 2.07], "ICOHP_eV": -3.28, "ICOBI": 0.4}}], "lowest_and_highest_added_atom_over_the_starting_top_Å": [-2.41, 3.15], "mean_distance_to_the_nearest_like_added_atom_Å": {"F": 2.6}, "the_surface's_atoms": [{"atoms": "3 Ti, bonded to 1 F of the added atoms", "rise_Å": -0.1, "Bader_charge_e": [2.35, 2.37], "change_of_Löwdin_charge_e": 0.04, "back_bonds_an_atom": {"before": 6.0, "kept": 5.0, "lost_in_the_exchange": 1.0}, "kept_back_bonds": {"to": "O", "length_Å": [1.977, 1.938], "ICOHP_eV": [-3.97, -4.4], "ICOBI": [0.579, 0.658]}}, {"atoms": "5 Ti, bonded to 2 F of the added atoms", "rise_Å": 0.09, "Bader_charge_e": [2.31, 2.41], "change_of_Löwdin_charge_e": 0.1, "back_bonds_an_atom": {"before": 5.4, "kept": 4.0, "lost_in_the_exchange": 1.4}, "kept_back_bonds": {"to": "O", "length_Å": [1.968, 1.959], "ICOHP_eV": [-4.11, -4.12], "ICOBI": [0.617, 0.613]}}, {"atoms": "2 Ti, bonded to 3 F of the added atoms", "rise_Å": 0.28, "Bader_charge_e": [2.29, 2.42], "change_of_Löwdin_charge_e": 0.12, "back_bonds_an_atom": {"before": 5.0, "kept": 3.0, "lost_in_the_exchange": 2.0}, "kept_back_bonds": {"to": "O", "length_Å": [1.922, 1.922], "ICOHP_eV": [-4.66, -4.61], "ICOBI": [0.722, 0.717]}}, {"atoms": "1 Ti, bonded to 4 F of the added atoms", "rise_Å": 0.1, "Bader_charge_e": [2.29, 2.47], "change_of_Löwdin_charge_e": 0.16, "back_bonds_an_atom": {"before": 5.0, "kept": 2.0, "lost_in_the_exchange": 3.0}, "kept_back_bonds": {"to": "O", "length_Å": [1.871, 1.856], "ICOHP_eV": [-5.3, -5.4], "ICOBI": [0.843, 0.864]}}, {"atoms": "1 lifted Ti, bonded to 6 F of the added atoms", "rise_Å": 3.21, "Bader_charge_e": [2.33, 2.48], "change_of_Löwdin_charge_e": 0.24, "back_bonds_an_atom": {"before": 6.0, "kept": 0.0, "broken": 1.0, "lost_in_the_exchange": 5.0}}], "broken_back_bonds_in_the_cell": 1}, "levels_eV": {"about": "The edges are the highest filled and lowest empty levels on the mesh, from the vacuum over the top face. The whole slab's are often states of its untreated back. They are a thin slab's, which may be surface states, and aren't the bulk's ionisation energy or electron affinity.", "edges": {"r²SCAN+rVV10": {"before": {"whole_slab": [-7.74, -5.0]}, "after": {"whole_slab": [-9.54, -6.79]}}, "HSE06": {"before": {"whole_slab": [-8.47, -4.59]}, "after": {"whole_slab": [-10.41, -6.51]}}}, "rise_of_the_vacuum_level_over_the_held_atoms'_potential": {"r²SCAN+rVV10": 1.84, "RPBE": 1.77, "rev-vdW-DF2": 1.72, "HSE06": 1.98}}, "other_structures": {"others_that_r²SCAN+rVV10_relaxed_to_within_0.01_to_0.2_eV_a_cell": 5, "some_with_other_sites_or_bonds (which needn't be the next lowest)": [{"r²SCAN+rVV10_energy_above_this_one_eV_a_cell": 0.31, "added_atoms": "7 F bonded to 2 Ti; 6 F bonded to 1 Ti; 5 F bonded to 2 Ti, with at least one of those over 0.6 Å above it. Broken bonds of the surface's own: 4."}]}, "structure": {"about": "Relaxed in r²SCAN+rVV10, in Cartesian Å, and without its 78 deepest atoms.", "cell": [[11.325, 0.0, 0.0], [0.0, 10.247, 0.0], [0.0, 0.0, 32.0]], "added": ["F 1.93 5.11 17.95", "F 0.59 2.96 17.04", "F 3.31 3.02 16.93", "F 7.51 5.71 15.95", "F 5.66 0.61 15.94", "F 1.92 0.51 15.93", "F 9.40 0.59 15.92", "F 0.58 5.22 15.61", "F 3.25 5.31 15.60", "F 7.57 8.03 14.85", "F 3.81 7.90 14.84", "F 9.51 2.91 14.81", "F 5.56 2.92 14.80", "F 1.89 2.87 14.75", "F 1.90 6.13 13.66", "F 11.26 4.34 13.22", "F 3.83 4.38 13.21", "F 1.88 1.77 12.39"], "others": ["Ti 1.91 4.02 16.60", "O 11.29 7.90 14.82", "Ti 1.87 1.05 14.27", "Ti 7.61 6.15 14.26", "Ti 5.66 0.99 14.24", "Ti 9.45 0.99 14.22", "Ti 11.32 6.29 14.12", "O 9.46 5.79 14.07", "O 5.63 5.80 14.04", "Ti 3.84 6.18 14.02", "O 0.01 0.68 13.98", "O 7.54 0.72 13.95", "O 3.77 0.70 13.93", "O 1.90 9.39 13.47", "O 5.66 9.44 13.46", "O 7.56 4.35 13.42", "O 9.43 9.46 13.42", "Ti 0.01 9.03 13.32", "Ti 7.54 9.11 13.19", "Ti 3.74 9.14 13.18", "Ti 9.43 3.94 13.15", "Ti 5.74 3.94 13.14", "O 7.55 7.27 12.54", "O 9.42 2.16 12.51", "O 5.69 2.17 12.51", "O 3.86 7.27 12.49", "O 11.24 7.23 12.47", "O 7.53 9.45 11.36", "O 0.03 9.42 11.36", "O 3.75 9.45 11.36", "O 5.70 4.34 11.34", "O 9.39 4.34 11.34", "O 1.89 4.26 11.29", "Ti 7.55 7.58 10.62", "Ti 1.88 2.59 10.61", "Ti 9.44 2.45 10.58", "Ti 5.66 2.45 10.57", "Ti 0.01 7.61 10.57", "Ti 3.77 7.59 10.53", "O 1.89 7.22 10.48", "O 0.00 2.11 10.47", "O 3.76 2.11 10.47", "O 5.67 7.24 10.43", "O 7.55 2.12 10.43", "O 9.43 7.24 10.43", "O 9.43 0.62 9.91", "O 5.66 0.63 9.90", "O 7.55 5.76 9.88", "O 3.78 5.76 9.88", "O 11.32 5.75 9.87", "Ti 1.88 5.32 9.82", "O 1.89 0.60 9.82", "Ti 0.03 0.23 9.80", "Ti 3.72 0.28 9.74", "Ti 7.55 0.25 9.74", "Ti 9.45 5.38 9.72", "Ti 5.67 5.38 9.72"]}, "second_search": {"method": "A random sample of series was searched again, twice as hard and from another seed, with the same DFT. The rest of this record is the first search's.", "lowest_structure_in_r²SCAN+rVV10": "Back bonds broken in the cell, besides those of the atoms that were exchanged: 1. Added atoms that lie beneath a neighbour: 5. Atoms other than H, N, O, S and halogens that lie over 1.2 Å from the starting places that they best match: 2 Ti (up to 4.0 Å; 1 lifted by over 1.5 Å, and at most 2.4). New bonds among the surface's own atoms: 1 Ti–O.", "mean_energy_of O(surface) + 2 HF(g) → 2 F(surface) + H₂O(g), eV": {"r²SCAN+rVV10": -1.28, "RPBE": -0.91, "rev-vdW-DF2": -1.08}, "rise_of_the_vacuum_level_eV": {"r²SCAN+rVV10": 1.83, "RPBE": 1.73, "rev-vdW-DF2": 1.69}}, "run_times": ["r²SCAN+rVV10 relaxation of the starting surface in our DFT code, with other functionals' single points (144 atoms): 764 s on 16 vCPUs (AMD EPYC).", "r²SCAN+rVV10 relaxations of a gas in our DFT code, with other functionals' single points, 5 runs (2 to 5 atoms): 143 to 1,851 s each on 8 vCPUs (AMD EPYC).", "relaxations with the treatment undone, on the learned potential PET-MAD-S (1.6): 328 s on 16 vCPUs (AMD EPYC).", "HSE06 single points in our DFT code, from r²SCAN+rVV10's states (144 atoms): 64 s on one H100.", "basin hopping on the learned potentials PET-MAD-XS and PET-MAD-S (1.6), 2 runs (153 atoms): 4,376 to 10,429 s each on 16 vCPUs (AMD EPYC, Intel Xeon).", "basin hopping on the learned potentials PET-MAD-XS and PET-MAD-S (1.6), 2 runs (153 atoms): 4,102 to 11,354 s each on 32 vCPUs (AMD EPYC).", "random changes to structures, with no calculation, 2 runs: 10 to 14 s each on 4 vCPUs (AMD EPYC, Intel Xeon).", "relaxations with a learned potential, and not DFT, 4 runs (153 atoms): 2 to 38 s each on one shared H100.", "r²SCAN+rVV10 relaxations of a coverage's candidates in our DFT code, with other functionals' single points, 2 runs (153 atoms): 3,623 to 5,618 s each on 16 vCPUs (AMD EPYC).", "r²SCAN+rVV10 relaxations of the surfaces that products leave behind, in our DFT code, with other functionals' single points (148 atoms): 727 s on 16 vCPUs (AMD EPYC).", "HSE06 single points in our DFT code, from r²SCAN+rVV10's states (153 atoms): 94 s on one H200."]}